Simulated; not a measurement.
{"formula": "Ba2AgAu3As4", "space_group": "P-4m2", "property": "electric field gradients and quadrupole couplings", "method": {"name": "r²SCAN", "program": "dft", "known_error": "These runs use's own PAW data, which differ from the ground state's."}, "notes": ["The gradients are for atoms at rest. Vzz is the tensor's principal value of largest size. A coupling is the size of eQVzz/h, for the isotope's tabulated quadrupole moment Q (Stone, IAEA, INDC(NDS)-0833, 2021). A site's number counts its element's sites in the structure's order.", "Spin–orbit coupling is left out, which can move the gradients at and beside Au. In our tests it moved some heavy elements' by next to nothing, and Bi's in Bi₂Se₃ by over half."], "caution": "Some of these results are doubtful; see the notes after them.", "values": {"sites": {"Ba": {"Vzz_1e21_V_per_m2": -0.63, "asymmetry": 0.28, "isotope": "137Ba", "quadrupole_coupling_size_MHz": 3.61, "highest_NQR_line_MHz": 1.83}, "Ag": {"Vzz_1e21_V_per_m2": 1.01, "asymmetry": 0.0}, "Au1": {"Vzz_1e21_V_per_m2": 1.75, "asymmetry": 0.0, "Vzz_axis": "along c", "isotope": "197Au", "quadrupole_coupling_size_MHz": 23.1, "highest_NQR_line_MHz": 11.6}, "Au2": {"Vzz_1e21_V_per_m2": -6.38, "asymmetry": 0.03, "Vzz_axis": "along c (towards a neighbouring As)", "isotope": "197Au", "quadrupole_coupling_size_MHz": 84.4, "highest_NQR_line_MHz": 42.2}, "As1": {"Vzz_1e21_V_per_m2": -14.7, "asymmetry": 0.0, "isotope": "75As", "quadrupole_coupling_size_MHz": 111, "highest_NQR_line_MHz": 55.3}, "As2": {"Vzz_1e21_V_per_m2": -15.4, "asymmetry": 0.0, "isotope": "75As", "quadrupole_coupling_size_MHz": 116, "highest_NQR_line_MHz": 57.9}, "As3": {"Vzz_1e21_V_per_m2": -8.5, "asymmetry": 0.27, "isotope": "75As", "quadrupole_coupling_size_MHz": 63.9, "highest_NQR_line_MHz": 32.4}}}, "structure": {"cell": {"a": 4.711, "c": 10.486}, "sites": [["Ba", "2g", 0, 0.5, 0.2513], ["Ag", "1a", 0, 0, 0], ["Au", "1b", 0.5, 0.5, 0], ["Au", "2g", 0, 0.5, 0.6171], ["As", "1c", 0.5, 0.5, 0.5], ["As", "1d", 0, 0, 0.5], ["As", "2g", 0, 0.5, 0.8665]], "relaxed_in": "r²SCAN", "starting_structure": "a calculated one from the Alexandria database"}, "ground_state": {"method": "r²SCAN", "program": "dft", "energy_above_hull_meV_per_atom": 60, "magnetic_order": "none"}, "notes_on_the_results": {"notes": ["At Au2, a coarser mesh of k-points changes the gradient by 11%.", "By Löwdin's projections in the DFT code, Au1's d orbitals hold 9.68 electrons, and dxy + dx²−y² − (dxz + dyz)/2 − dz² is +0.02, with z along the axis of Vzz; Au2's d orbitals hold 9.56 electrons, and dxy + dx²−y² − (dxz + dyz)/2 − dz² is −0.03, with z along the axis of Vzz. These counts move charge from anions to cations, so they compare only between sites with like neighbours, and to about 0.03 electron. A positive imbalance makes Vzz more positive, but uneven p orbitals, which aren't counted, often outweigh it.", "The gradient at Au1 and Au2 is less sure than the known error says. Those of linear gold(I) were 11 to 38% too small, and those of square-planar gold(III) up to 1.9 mm/s off, most of all where the measured one is near zero.", "At Ba, Ag, As1, As2 and As3, a coarser mesh of k-points may change the gradient by up to a quarter, or by 0.04 × 10²¹ V/m² where it is small."]}, "run_times": {"this_property": ["r²SCAN single point with electric field gradients (10 atoms, 1,690 k-points): 3.9 min on 4 vCPUs (Intel Xeon).", "r²SCAN single point with electric field gradients on a coarser k-mesh as a check (10 atoms, 784 k-points): 90 s on 4 vCPUs (Intel Xeon).", "r²SCAN single point (10 atoms, 384 k-points): 46 s on 4 vCPUs (AMD EPYC).", "Together these used 25 vCPU-minutes."]}}